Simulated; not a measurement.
{"formula": "Ta2CoAs", "space_group": "Amm2", "property": "Bader charges", "method": {"name": "r²SCAN, with Bader's analysis of the density", "program": "our DFT code", "known_error": "In our tests on over 100 crystals, our DFT code's and VASP's mean charges of an element differed by 0.01 e in the median, and by about 0.3 e at most, in perchlorates, where our DFT code's match a calculation with all the electrons."}, "notes": ["Sites are numbered by element in the order of the structure's list, and are given only where an element's atoms differ by 0.05 e or more.", "A Bader charge is not an oxidation state: in a salt it's usually smaller, and in an alloy it also counts how the atoms share the space.", "Our own script averages the atoms' charges, and gives any maximum of the density on a bond between two like atoms of a non-metal or metalloid to those atoms.", "Electrons between the atoms, as in an electride, count as an atom's unless the density has a maximum there.", "The values leave out spin–orbit coupling.", "The remaining notes are on the crystal's structure and ground state.", "r²SCAN puts the magnetic metals Cr, Fe and Co too low in energy beside many of their compounds, so one that has been made can seem unstable, most of all where that element is among its competing phases.", "r²SCAN can give a metal moments that are too large, or that the real one lacks, and can choose the wrong order."], "structure": {"cell": {"a": 3.681, "b": 3.288, "c": 10.042}, "sites": [["Ta", "2a", 0, 0, 0], ["Ta", "2b", 0.5, 0, 0.3282], ["Co", "2a", 0, 0, 0.737], ["As", "2b", 0.5, 0, 0.5971]], "relaxed_in": "r²SCAN", "starting_structure": "a calculated one from the Alexandria database"}, "values": {"mean_charges_e": {"Ta": 0.98, "Co": -0.72, "As": -1.23}, "charges_of_unlike_sites_e": {"Ta1": 0.95, "Ta2": 1.0}, "mean_basin_volumes_Å3": {"Ta": 15.0, "Co": 13.4, "As": 17.5}}, "ground_state": {"method": "r²SCAN", "program": "our DFT code", "energy_above_hull_meV_per_atom": 112, "magnetic_order": "antiferromagnetic"}, "run_times": {"this_property": ["Our DFT code, r²SCAN single point with Bader charges (8 atoms, 1,800 k-points, spin-polarised): 1.8 min on 16 vCPUs (Intel Xeon)."]}}